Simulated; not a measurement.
{"title": "HCl turning NH₂ into NH₃, with H₂O as the proton's relay, on AlN(10-10), with one NH₂ on each top Al and one H on each top N", "sort": "an anion's removal by an acid", "process": "chemical etching, by neutral molecules or atoms in a vacuum, with no ions, light or solvent", "equation": "*Al + *NH₂ + HCl(g) + H₂O(g) → *Al–Cl + H₂O(g) + NH₃(g)", "notation": "A star marks an atom that is bound to the rest of the solid, a dot a dangling bond, and (g) one molecule or atom in the gas.", "surface": "AlN(10-10), with one NH₂ on each top Al and one H on each top N.", "molecules": ["HCl, hydrogen chloride", "H₂O, water"], "series": [{"series": "A molecule parts over two of the surface's atoms (the proton's relay: H₂O; the surface: AlN(10-10), with one NH₂ on each top Al and one H on each top N; the atoms to which its halves are drawn: Al and NH₂)", "what_changes": "the etchant", "here": "HCl"}, {"series": "A molecule parts over two of the surface's atoms (the etchant: HCl; the surface: AlN(10-10), with one NH₂ on each top Al and one H on each top N; the atoms to which its halves are drawn: Al and NH₂)", "what_changes": "the proton's relay", "here": "H₂O"}, {"series": "A molecule parts over two of the surface's atoms (the etchant: HCl; the proton's relay: H₂O; the atoms to which its halves are drawn: a cation and NH₂)", "what_changes": "the surface and its site", "here": "AlN(10-10), with one NH₂ on each top Al and one H on each top N; Al and NH₂"}], "method": {"slab": "The slab was cut from the bulk crystal, with 4 bilayers and the same ending on its back. That and the lowest 2 bilayers are held. The best arrangements from annealing with the learned potential PET-MAD-S were at most 0.01 eV lower in DFT. For this record DFT relaxed all but the 72 held atoms of the slab's 144 (Al₄₈N₆₀H₃₆), in a periodic cell of 10.56 by 9.95 Å at 118° (0.93 nm²) that is 27.5 Å high. The cell's sides and the held atoms' places were set beforehand, with our DFT code, another plane-wave PAW code.", "dft": "Plane-wave PAW DFT in VASP 6.6.1, with a cutoff of 500 eV, the Γ point alone, Gaussian smearing of 0.01 eV and a dipole correction. Each gas is one molecule in a box, at the same cutoff. The PAW datasets are VASP's Al, Cl_h, H_GW, N_GW_new and O_GW_new, whose projectors are applied in real space on slabs. Structures were converged on r²SCAN+rVV10's own forces, to 0.03 eV/Å unless a doubt says otherwise, by our optimiser, in which a learned potential only chooses the next point. A few later relaxations took BFGS steps instead. Each energy is then a single point from a fresh start, with its total moment held at a whole number. Where a closed shell on a slab had orbitals that polarise easily, or a narrow gap, a start with opposed moments was tried too, and a triplet if that won, if the gap was narrow or, in r²SCAN+rVV10, if one atom had filled and empty levels close together. A molecule with a small gap was tried at other total moments. Other methods began from r²SCAN+rVV10's moments, and on a slab kept an open shell's total. The lowest state is given, and that search can miss a lower one. The values in HSE06-D3(BJ), rev-vdW-DF2 and RPBE are such single points on r²SCAN+rVV10's structures, and not those methods' own minima or saddles. RPBE has no dispersion term, so can put a state that dispersion binds, as it does a large adsorbed molecule, far too high. Short launches in RPBE start each run, seed its spins, and print the charges of r²SCAN+rVV10's orbitals, which they then hold still. Their energies and forces, of which VASP can warn, aren't used. HSE06's exact exchange is on VASP's coarser grid (PRECFOCK = Fast), which by an estimate puts about 1% of such cases off by 0.02 to 0.05 eV, or over 10% of a small value.", "search": "Paths were searched with the potential PET-MAD (PET-MAD-S 1.6, learned from r²SCAN without spin), with D3(BJ) added. From 3 choices of reacting atoms it relaxed 128 poses with the bonds half made, tried to climb from 26 of them to saddles, and drove the bonds from 16 other starts, and found 16 paths, repeats included. The choices were of these sorts: over two bonded atoms; over two atoms that aren't bonded. 2 of the lowest paths were then tried in DFT. The record gives one that runs downhill from the gas if there is one, and otherwise the lowest, preferring those without side reactions. Each saddle has a negative curvature in DFT, and was followed down on both sides. A lower path, or another reaction altogether, may exist. Any barrier between the gas and the path's start wasn't searched for in DFT. Beside those counts, a second search from 38 new starts, with another learned potential, offered DFT two further paths. The path that is given came from it. The lowest product was also sought by a second search, from new starts.", "zero_point_terms": "They are harmonic, from the vibrations of 13 atoms at and around the reacting bonds, with all the others held. DFT's are from central differences of 0.03 Å, which soften the turning of an X–H, so that a free H₂'s or HF's reads up to about 200i cm⁻¹. "}, "known_errors": ["This sort of step hasn't been checked against measurements. Where 17 saddles from the same search were set against experiments, mostly for small molecules on silicon and metals, r²SCAN+rVV10's energy from the gas was off by 0.38 eV on average (70% of their mean size), and too low in 16. These checks, and any counts of repeated searches, are from calculations in our DFT code, another code. The quickest 26 of 28 steps that were searched afresh in both codes had the same sort of outcome, though in one a search found only a part of the path. Their r²SCAN+rVV10 barriers and other energies differed by a mean 0.018 eV (under 2%), and by at most 0.05 eV but for two reaction energies (0.13 and 0.28 eV), whose searches probably found different products. The other 2 weren't compared.", "In a random 44 steps with a whole barrier, a harder search from another seed moved that by a mean 0.04 eV (3%), and lowered no highest saddle by over 0.05 eV, but in two it found only a barrier 0.3 or 0.5 eV (5 or 48%) higher. Of eight with a partial or stray path, it lowered one by 1.05 eV (75% of those barriers' mean). Of 11 with no barrier, it gave a saddle in one. ", "Energies are electronic ones, extrapolated to no smearing, with no zero-point, thermal or entropy terms and no spin–orbit coupling. They hold for this slab and coverage, and the slab's size wasn't varied for this case."], "doubts": ["Some of these results are doubtful; see the notes after them."], "reacting_bonds": {"mechanism_searched": "The molecule's Cl goes to Al. Its H goes to NH₂, which leaves as NH₃. The proton goes by way of H₂O, which takes it and gives up one of its own.", "site_and_mechanism": "over two bonded atoms", "bonds_to_form": ["Al85–Cl145", "O147–H146", "N97–H148"], "bonds_to_break": ["Cl145–H146", "O147–H148"], "bonds_free_to_break_or_stay": ["N97–Al85"]}, "outcome": "One saddle was found on the path. The step's largest rise is from the path's start to the products apart.", "values": [{"quantity": "barrier, for a later part of the step", "definition": "The energy of the saddle less that of the path's start.", "eV": {"r²SCAN+rVV10": 1.35, "HSE06-D3(BJ)": 1.3, "rev-vdW-DF2": 1.27, "RPBE": 1.28}, "agreement": "The slab's 3 methods with dispersion span 0.08 eV, or 6% of r²SCAN+rVV10's value.", "zero_point_term_to_add_eV": {"r²SCAN+rVV10": -0.03}}, {"quantity": "saddle's energy from the gas, for a later part of the step", "definition": "The energy of the saddle less that of the reactants apart. It's negative where the saddle lies below the gas's level.", "eV": {"r²SCAN+rVV10": -1.05, "HSE06-D3(BJ)": -1.07, "rev-vdW-DF2": -0.93, "RPBE": 0.07}, "agreement": "The slab's 3 methods with dispersion agree on the sign, and span 0.14 eV, or 13% of r²SCAN+rVV10's value. RPBE, without dispersion, has the opposite sign to r²SCAN+rVV10.", "zero_point_term_to_add_eV": {"r²SCAN+rVV10": 0.27}}, {"quantity": "reverse barrier, for a part of the step", "definition": "The energy of the saddle less that of the path's end.", "eV": {"r²SCAN+rVV10": 0.83, "HSE06-D3(BJ)": 0.82, "rev-vdW-DF2": 0.79, "RPBE": 1.0}, "agreement": "The slab's 3 methods with dispersion span 0.04 eV, or 5% of r²SCAN+rVV10's value.", "zero_point_term_to_add_eV": {"r²SCAN+rVV10": 0.03}}, {"quantity": "largest rise", "definition": "Each method's own largest rise from one state to a later one, between the reactants and the products, among the states that it calculated. In r²SCAN+rVV10 it's from the path's start to the products apart.", "eV": {"r²SCAN+rVV10": 1.48, "HSE06-D3(BJ)": 1.38, "rev-vdW-DF2": 1.32, "RPBE": 1.28}, "agreement": "The slab's 3 methods with dispersion span 0.16 eV, or 11% of r²SCAN+rVV10's value.", "zero_point_term_to_add_eV": {"r²SCAN+rVV10": -0.22}}, {"quantity": "reaction energy", "definition": "The energy of the products apart less that of the reactants apart. It's negative where the step releases energy. The surface after was relaxed from this path's end, and may not be in its lowest form.", "eV": {"r²SCAN+rVV10": -0.92, "HSE06-D3(BJ)": -1.0, "rev-vdW-DF2": -0.88, "RPBE": -0.87}, "agreement": "The slab's 3 methods with dispersion agree on the sign, and span 0.12 eV, or 13% of r²SCAN+rVV10's value. RPBE, without dispersion, has the same sign as r²SCAN+rVV10.", "zero_point_term_to_add_eV": {"r²SCAN+rVV10": 0.07}}, {"quantity": "reaction energy to the lowest product found", "definition": "The same equation's energy, to the lowest product of a separate search over sites and conformers, which a learned potential proposed and DFT relaxed. No path to that product was calculated. This case's series take this value. Its route or site: over two bonded atoms. In it Al85 is bonded to N81, N79, N91 and Cl145; Cl145 is bonded to Al85.", "eV": {"r²SCAN+rVV10": -1.03, "HSE06-D3(BJ)": -1.09, "rev-vdW-DF2": -0.98, "RPBE": -0.97}, "agreement": "The slab's 3 methods with dispersion agree on the sign, and span 0.11 eV, or 11% of r²SCAN+rVV10's value. RPBE, without dispersion, has the same sign as r²SCAN+rVV10."}, {"quantity": "reaction energy before anything leaves", "definition": "The energy of the path's end less that of the reactants apart. In r²SCAN+rVV10 the path's end lies 0.12 eV above the lowest adsorbed product found.", "eV": {"r²SCAN+rVV10": -1.89, "HSE06-D3(BJ)": -1.89, "rev-vdW-DF2": -1.72, "RPBE": -0.94}, "agreement": "The slab's 3 methods with dispersion agree on the sign, and span 0.17 eV, or 9% of r²SCAN+rVV10's value. RPBE, without dispersion, has the same sign as r²SCAN+rVV10.", "zero_point_term_to_add_eV": {"r²SCAN+rVV10": 0.24}}, {"quantity": "desorption energy of what leaves", "definition": "The energy of the products apart less that of the path's end. It includes the surface's relaxation afterwards, and no barrier to it was searched for. In r²SCAN+rVV10 the path's end lies 0.12 eV above the lowest adsorbed product found.", "eV": {"r²SCAN+rVV10": 0.96, "HSE06-D3(BJ)": 0.9, "rev-vdW-DF2": 0.84, "RPBE": 0.07}, "agreement": "The slab's 3 methods with dispersion agree on the sign, and span 0.12 eV, or 12% of r²SCAN+rVV10's value. RPBE, without dispersion, has the same sign as r²SCAN+rVV10.", "zero_point_term_to_add_eV": {"r²SCAN+rVV10": -0.16}}, {"quantity": "reaction energy to the lowest adsorbed product found", "definition": "The energy of a lower form of the path's end less that of the reactants apart. DFT had met it in this case's searches, and relaxed it again, but no path to it is given. The atoms that are to leave lie up to 5.4 Å from their places at the path's end, and the others up to 1.9 Å. No bond's length differs by over 15%.", "eV": {"r²SCAN+rVV10": -2.01, "HSE06-D3(BJ)": -2.06, "rev-vdW-DF2": -1.88, "RPBE": -1.2}, "agreement": "The slab's 3 methods with dispersion agree on the sign, and span 0.18 eV, or 9% of r²SCAN+rVV10's value. RPBE, without dispersion, has the same sign as r²SCAN+rVV10.", "zero_point_term_to_add_eV": {"r²SCAN+rVV10": 0.25}}, {"quantity": "desorption energy from the lowest adsorbed product found", "definition": "The energy of the products apart less that of this adsorbed product. It includes the surface's relaxation afterwards, and no barrier to it was searched for. Here the surface was relaxed from this product, and in r²SCAN+rVV10 lies 0.10 eV below the path's own surface after the step.", "eV": {"r²SCAN+rVV10": 0.98, "HSE06-D3(BJ)": 0.97, "rev-vdW-DF2": 0.9, "RPBE": 0.24}, "agreement": "The slab's 3 methods with dispersion agree on the sign, and span 0.08 eV, or 8% of r²SCAN+rVV10's value. RPBE, without dispersion, has the same sign as r²SCAN+rVV10.", "zero_point_term_to_add_eV": {"r²SCAN+rVV10": -0.17}}], "rate_constants": {"about": "log₁₀ of rates in s⁻¹ over one saddle at one site, by harmonic transition-state theory. Each takes its method's energies, and r²SCAN+rVV10's quantum vibrations of the atoms that the zero-point terms cover, with those under 50 cm⁻¹ raised to that. The spread is that of the methods with dispersion. It isn't the whole error, since tunnelling, other paths, anharmonic motion and the other atoms' entropy are left out. None is given where a barrier is too low for the theory, or from a molecule that the method binds by under 3kT. They haven't been checked against measurements, and aren't rates of growth or etching.", "tables": [{"of": "From the path's start over the saddle. The molecule can desorb instead, so this doesn't rank gases by how readily they react. That saddle is only a later part's, and an earlier one may lie higher. The products lie above this saddle, so the whole step can be far slower.", "rates": [{"celsius": 25, "log10_per_second": {"r²SCAN+rVV10": -9.8, "HSE06-D3(BJ)": -9.1, "rev-vdW-DF2": -8.6, "RPBE": -8.7}, "spread_in_decades": 1.2}, {"celsius": 250, "log10_per_second": {"r²SCAN+rVV10": 0.0, "HSE06-D3(BJ)": 0.4, "rev-vdW-DF2": 0.7, "RPBE": 0.6}, "spread_in_decades": 0.7}, {"celsius": 600, "log10_per_second": {"r²SCAN+rVV10": 5.3, "HSE06-D3(BJ)": 5.5, "rev-vdW-DF2": 5.7, "RPBE": 5.7}, "spread_in_decades": 0.4}]}, {"of": "Backwards from the path's end over the saddle. The molecule can desorb instead, so this doesn't rank gases by how readily they react. That saddle is only a later part's, and an earlier one may lie higher.", "rates": [{"celsius": 25, "log10_per_second": {"r²SCAN+rVV10": -2.7, "HSE06-D3(BJ)": -2.5, "rev-vdW-DF2": -2.0, "RPBE": null}, "spread_in_decades": 0.7}, {"celsius": 250, "log10_per_second": {"r²SCAN+rVV10": 3.5, "HSE06-D3(BJ)": 3.5, "rev-vdW-DF2": 3.8, "RPBE": null}, "spread_in_decades": 0.3}, {"celsius": 600, "log10_per_second": {"r²SCAN+rVV10": 6.7, "HSE06-D3(BJ)": 6.7, "rev-vdW-DF2": 6.9, "RPBE": null}, "spread_in_decades": 0.2}]}]}, "states": {"about": "All of these are r²SCAN+rVV10's, unless a key names another method. An atom's number is its place in the cell, and a bonded neighbour is any atom within about 1.3 times the sum of the covalent radii, which at a saddle can be a mere contact. Energies count from the surface before the step, with any arriving gas far away. An imaginary wavenumber is from DFT's curvature along a direction that the optimiser's model gave, so its size is roughly a lower limit. Stiff vibrations are the harmonic ones above 1300 cm⁻¹, of the atoms around the reacting bonds alone. A slab's gap and edges are those of the whole thin slab at its k-points, surface states and underside included, so they aren't the material's own. Where a molecule has no bound empty level, its LUMO is a state of its box. The dipole is the whole cell's, and is positive where its positive end is on top. Bader's charges are from VASP's smooth valence density, in basins that critic2 found, and in tests lay up to 0.23 e from those of our DFT code (about 6% of Si's, and 10% of H's). ", "in_order": [{"state": "the surface before the step", "is": "a minimum", "lengths_Å": {"N97–Al85": 1.83}, "stiff_vibrations_per_cm": [1570, 3288, 3459, 3555], "bonded_neighbours_Å": {"Al85": "N97 1.83, N81 1.89, N91 1.90, N79 1.90", "N97": "H99 1.01, H98 1.02, Al85 1.83"}, "bader_charges_e": {"Al85": 2.42, "N97": -1.63}, "gap_eV": {"r²SCAN+rVV10": 4.14, "HSE06-D3(BJ)": 4.91}, "band_edges_from_the_vacuum_eV": {"r²SCAN+rVV10": {"highest_filled": -5.28, "lowest_empty": -1.14}, "HSE06-D3(BJ)": {"highest_filled": -5.93, "lowest_empty": -1.01}}, "dipole_e_Å": 0.0}, {"state": "the first arriving gas", "is": "a molecule of HCl", "lengths_Å": {"Cl145–H146": 1.28}, "stiff_vibrations_per_cm": [2979], "bonded_neighbours_Å": {"Cl145": "H146 1.28", "H146": "Cl145 1.28"}, "bader_charges_e": {"Cl145": -0.3, "H146": 0.3}, "homo_lumo_gap_eV": {"r²SCAN+rVV10": 7.79, "HSE06-D3(BJ)": 8.3}}, {"state": "the second arriving gas", "is": "a molecule of H₂O", "lengths_Å": {"O147–H148": 0.96}, "stiff_vibrations_per_cm": [1629, 3778, 3882], "bonded_neighbours_Å": {"O147": "H148 0.96, H149 0.96", "H148": "O147 0.96"}, "bader_charges_e": {"O147": -1.25, "H148": 0.62}, "homo_lumo_gap_eV": {"r²SCAN+rVV10": 7.19, "HSE06-D3(BJ)": 7.95}}, {"state": "the path's start", "is": "a minimum", "energy_eV": -2.4, "lengths_Å": {"Al85–Cl145": 4.36, "O147–H146": 0.98, "N97–H148": 1.04, "Cl145–H146": 2.3, "O147–H148": 2.92, "N97–Al85": 1.92}, "bonded_neighbours_Å": {"Al85": "N81 1.87, N91 1.87, N79 1.88, N97 1.92", "N97": "H98 1.02, H148 1.04, H99 1.04, Al85 1.92", "Cl145": "none", "H146": "O147 0.98", "O147": "H146 0.98, H149 0.99", "H148": "N97 1.04"}, "bader_charges_e": {"Al85": 2.42, "N97": -1.56, "Cl145": -0.78, "H146": 0.64, "O147": -1.35, "H148": 0.51, "sum over the atoms from the gas": -0.33}, "gap_eV": {"r²SCAN+rVV10": 3.99, "HSE06-D3(BJ)": 4.72}, "dipole_e_Å": -0.58}, {"state": "the saddle", "is": "a saddle", "energy_eV": -1.05, "lengths_Å": {"Al85–Cl145": 2.4, "O147–H146": 0.97, "N97–H148": 1.01, "Cl145–H146": 2.55, "O147–H148": 4.64, "N97–Al85": 2.43}, "angles_deg": {"H146–Cl145–Al85": 121, "N97–Al85–Cl145": 69, "Cl145–H146–O147": 148, "H148–O147–H146": 46, "O147–H148–N97": 84, "Al85–N97–H148": 111}, "bonded_neighbours_Å": {"Al85": "N91 1.91, N79 1.93, N81 1.96, N97 2.43, Cl145 2.40", "N97": "H148 1.01, H98 1.02, H99 1.04, Al85 2.43", "Cl145": "Al85 2.40", "H146": "O147 0.97", "O147": "H146 0.97, H149 1.00", "H148": "N97 1.01"}, "bader_charges_e": {"Al85": 2.42, "N97": -1.41, "Cl145": -0.81, "H146": 0.63, "O147": -1.33, "H148": 0.43}, "gap_eV": {"r²SCAN+rVV10": 4.12, "HSE06-D3(BJ)": 4.89}, "dipole_e_Å": -0.23}, {"state": "the path's end", "is": "a minimum", "energy_eV": -1.89, "lengths_Å": {"Al85–Cl145": 2.19, "O147–H146": 0.96, "N97–H148": 1.02, "Cl145–H146": 3.1, "O147–H148": 5.21, "N97–Al85": 4.0}, "bonded_neighbours_Å": {"Al85": "N79 1.87, N81 1.87, N91 1.89, Cl145 2.19", "N97": "H148 1.02, H98 1.02, H99 1.03", "Cl145": "Al85 2.19", "H146": "O147 0.96", "O147": "H146 0.96, H149 1.00", "H148": "N97 1.02"}, "bader_charges_e": {"Al85": 2.4, "N97": -1.3, "Cl145": -0.81, "H146": 0.62, "O147": -1.32, "H148": 0.42}, "gap_eV": {"r²SCAN+rVV10": 4.02, "HSE06-D3(BJ)": 4.77}, "dipole_e_Å": -0.21}, {"state": "the surface after the step", "is": "a minimum", "lengths_Å": {"Al85–Cl145": 2.18}, "stiff_vibrations_per_cm": [3283], "bonded_neighbours_Å": {"Al85": "N79 1.87, N81 1.87, N91 1.88, Cl145 2.18", "Cl145": "Al85 2.18"}, "bader_charges_e": {"Al85": 2.4, "Cl145": -0.82}, "gap_eV": {"r²SCAN+rVV10": 4.07, "HSE06-D3(BJ)": 4.84}, "band_edges_from_the_vacuum_eV": {"r²SCAN+rVV10": {"highest_filled": -5.67, "lowest_empty": -1.6}, "HSE06-D3(BJ)": {"highest_filled": -6.33, "lowest_empty": -1.48}}, "dipole_e_Å": -0.26}, {"state": "the first leaving gas", "is": "a molecule of H₂O", "lengths_Å": {"O147–H146": 0.96}, "stiff_vibrations_per_cm": [1629, 3778, 3882], "bonded_neighbours_Å": {"H146": "O147 0.96", "O147": "H149 0.96, H146 0.96"}, "bader_charges_e": {"H146": 0.62, "O147": -1.23}, "homo_lumo_gap_eV": {"r²SCAN+rVV10": 7.2, "HSE06-D3(BJ)": 7.96}}, {"state": "the second leaving gas", "is": "a molecule of NH₃", "lengths_Å": {"N97–H148": 1.01}, "stiff_vibrations_per_cm": [1662, 1664, 3448, 3570, 3571], "bonded_neighbours_Å": {"N97": "H99 1.01, H148 1.01, H98 1.01", "H148": "N97 1.01"}, "bader_charges_e": {"N97": -1.24, "H148": 0.41}, "homo_lumo_gap_eV": {"r²SCAN+rVV10": 6.21, "HSE06-D3(BJ)": 6.75}}]}, "structures": {"about": "Positions in Å of the reacting groups and the atoms that hold them, with the vacuum along +z. The minima and saddles are r²SCAN+rVV10's. The slab is periodic in its plane, so two bonded atoms may be printed a cell apart.", "the path's start": "N79 -3.23 6.06 16.62; N81 -0.49 7.51 16.62; Al85 -2.14 7.33 17.48; N91 -3.03 8.97 17.39; N97 -2.05 7.04 19.37; H98 -1.85 7.92 19.84; H99 -2.99 6.68 19.65; Cl145 0.33 5.33 20.46; H146 -1.62 4.11 20.53; O147 -2.47 3.74 20.22; H148 -1.32 6.39 19.74; H149 -2.34 2.77 20.07", "the saddle": "N79 -3.22 6.08 16.71; N81 -0.54 7.52 16.70; Al85 -2.19 7.34 17.75; N91 -3.01 9.01 17.33; N97 -3.32 7.99 19.79; H98 -3.91 8.81 19.85; H99 -3.89 7.13 19.90; Cl145 -1.26 6.18 19.63; H146 -2.27 4.01 20.49; O147 -3.02 3.39 20.48; H148 -2.66 8.02 20.57; H149 -2.67 2.52 20.13", "the path's end": "N79 -3.24 6.05 16.62; N81 -0.49 7.52 16.62; Al85 -2.14 7.29 17.50; N91 -3.02 8.95 17.45; N97 -4.26 8.51 20.66; H98 -5.00 8.62 21.35; H99 -4.36 7.57 20.27; Cl145 -1.81 6.67 19.57; H146 -2.27 3.78 20.61; O147 -3.11 3.34 20.44; H148 -3.39 8.49 21.18; H149 -2.85 2.42 20.13"}, "notes_on_the_results": {"doubts": ["At the path's start Cl145–H146 and O147–H148 parted already. No saddle was located for that, and one may lie higher."]}, "run_times": ["search for the step's paths with the learned potential PET-MAD and D3(BJ) (149 atoms): 3,599 s on 16 vCPUs (Intel Xeon).", "starts for a second search with the learned potential PET-MAD and D3(BJ) (149 atoms): 510 s on 8 vCPUs (AMD EPYC).", "searches for saddles and their ends with a learned potential, and not DFT (149 atoms): 89 s on one shared H100.", "single points on a second search's paths with the learned potential PET-MAD and D3(BJ) (149 atoms): 344 s on 4 vCPUs (AMD EPYC).", "r²SCAN+rVV10 relaxation in VASP, with the learned potential PET-MAD choosing the steps, 11 runs (142 to 149 atoms): 181 to 717 s each on 32 vCPUs (AMD EPYC, Intel Xeon).", "r²SCAN+rVV10 single point in VASP, after a rough start in RPBE, 15 runs (142 to 149 atoms): 193 to 304 s each on 32 vCPUs (AMD EPYC, Intel Xeon).", "r²SCAN+rVV10 relaxation of a molecule in VASP, with the learned potential PET-MAD choosing the steps, 5 runs (2 to 4 atoms): 57 to 151 s each on 8 vCPUs (AMD EPYC).", "r²SCAN+rVV10 single point of a molecule in VASP, after a rough start in RPBE, 5 runs (2 to 4 atoms): 91 to 116 s each on 8 vCPUs (AMD EPYC, Intel Xeon).", "r²SCAN+rVV10 search for saddles and their ends in VASP, with the learned potential PET-MAD choosing the steps (149 atoms): 21,240 s on 32 vCPUs (AMD EPYC).", "search for the lowest product with the learned potential PET-MAD and D3(BJ), 2 runs (146 to 149 atoms): 323 to 437 s each on 16 vCPUs (AMD EPYC, Intel Xeon).", "first guesses at the step's saddles with the learned potential PET-MAD and D3(BJ) (146 atoms): 471 s on 16 vCPUs (AMD EPYC).", "relaxations with a learned potential, and not DFT (142 atoms): 15 s on one shared H100.", "checks of the proposed structures with the learned potential PET-MAD and D3(BJ) (146 atoms): 49 s on 8 vCPUs (Intel Xeon).", "relaxations with the learned potential PET-MAD and D3(BJ) (142 atoms): 44 s on 8 vCPUs (Intel Xeon).", "rev-vdW-DF2 single point in VASP, after a rough start in RPBE, 8 runs (142 to 149 atoms): 136 to 319 s each on 16 vCPUs (AMD EPYC, Intel Xeon).", "RPBE single point in VASP, after a rough start in RPBE, 8 runs (142 to 149 atoms): 97 to 289 s each on 16 vCPUs (AMD EPYC, Intel Xeon).", "HSE06-D3(BJ) single point in VASP, after a rough start in RPBE, 8 runs (142 to 149 atoms): 239 to 654 s each on 32 vCPUs (AMD EPYC, Intel Xeon).", "rev-vdW-DF2 single point of a molecule in VASP, after a rough start in RPBE, 4 runs (2 to 4 atoms): 37 to 48 s each on 8 vCPUs (AMD EPYC, Intel Xeon).", "RPBE single point of a molecule in VASP, after a rough start in RPBE, 4 runs (2 to 4 atoms): 12 to 26 s each on 8 vCPUs (AMD EPYC, Intel Xeon).", "HSE06-D3(BJ) single point of a molecule in VASP, after a rough start in RPBE, 4 runs (2 to 4 atoms): 23 to 37 s each on 8 vCPUs (AMD EPYC, Intel Xeon).", "r²SCAN+rVV10 force constants by finite differences in VASP, 7 runs (142 to 149 atoms): 2,082 to 4,726 s each on 32 vCPUs (AMD EPYC, Intel Xeon).", "r²SCAN+rVV10 force constants by finite differences in VASP, 4 runs (2 to 4 atoms): 322 to 434 s each on 8 vCPUs (AMD EPYC, Intel Xeon).", "r²SCAN+rVV10 relaxation in VASP, by BFGS steps (142 atoms): 2,405 s on 32 vCPUs (Intel Xeon)."]}